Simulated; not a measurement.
{"formula": "Bi2SnSe4", "space_group": "Cmcm", "property": "Mössbauer parameters", "of": {"nucleus": "119Sn"}, "method": {"name": "r²SCAN+rVV10", "program": "dft", "known_error": "In our tests its isomer shifts missed 27 measured ones by 0.12 mm/s on average, and its splittings were typically a quarter off, and too large for tin(II)."}, "notes": ["The parameters are for atoms at rest. Velocities are for the γ ray of 23.87 keV. The splitting has the sign of eQVzz, for the excited level's tabulated quadrupole moment Q of −132 mb (Stone, IAEA, INDC(NDS)-0833, 2021).", "The isomer shift is against CaSnO₃ or SnO₂, from the density at the nucleus by a straight line that is fitted to the measured shifts of 27 sites. How well it ranks similar crystals hasn't been tested.", "Spin–orbit coupling is left out, which can move the gradients at and beside Bi and Sn. In our tests it moved some heavy elements' by next to nothing, and Bi's in Bi₂Se₃ by over half.", "The remaining notes are on the crystal's structure and ground state.", "The ground state's two gaps alone don't show whether spin–orbit coupling has inverted the bands.", "Without spin–orbit coupling, the gap in r²SCAN+rVV10 of a compound of Pb, Bi or Po can be far wider than the real one, as it is in PbTe and Bi₂Te₃.", "With spin–orbit coupling a gap in r²SCAN+rVV10 is usually too narrow, unless the bands are inverted, so it needn't be nearer the real one than the gap without."], "structure": {"cell": {"a": 4.135, "b": 13.682, "c": 14.157}, "sites": [["Bi", "8f", 0, 0.3599, 0.0637], ["Sn", "4c", 0, 0.0939, 0.25], ["Se", "4a", 0, 0, 0], ["Se", "4c", 0, 0.457, 0.25], ["Se", "8f", 0, 0.2753, 0.6223]], "relaxed_in": "r²SCAN+rVV10", "starting_structure": "a calculated one from the Alexandria database"}, "values": {"sites": {"Sn": {"isomer_shift_mm_per_s": 3.68, "quadrupole_splitting_mm_per_s": -1.55, "Vzz_1e21_V_per_m2": 18.5, "asymmetry": 0.21, "Vzz_axis": "along c"}}}, "ground_state": {"method": "r²SCAN+rVV10", "program": "dft", "energy_above_hull_meV_per_atom": 41, "magnetic_order": "none"}, "notes_on_the_results": {"notes": ["By Löwdin's projections, Sn's valence shell holds 1.90 s and 1.67 p electrons, of which the p orbital along the axis of Vzz holds 0.46 electrons, and the two across it 0.60 each on average. These counts move charge from anions to cations, so they compare only between sites with like neighbours, and to about 0.03 electron. In our tests an imbalance of under 0.2 electron followed the gradient poorly. In a few test crystals an s electron was worth about +3.6 mm/s of shift, and a p electron −0.4.", "The remaining notes are on the crystal's structure and ground state.", "Another structure of this formula, one built by analogy with a form of PbBi₂Se₄, in space group R-3m, lies 30 meV per atom below the crystal."]}, "run_times": {"this_property": ["r²SCAN+rVV10 single point with electric field gradients (14 atoms, 96 k-points): 33 s on 4 vCPUs (AMD EPYC).", "r²SCAN+rVV10 single point (14 atoms, 96 k-points): 52 s on 4 vCPUs (AMD EPYC).", "Together these used 5.7 vCPU-minutes."]}}